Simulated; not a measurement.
{"formula": "Ca2Ir2GaGe3", "space_group": "Cm", "property": "relaxed structure and formation energy", "method": {"name": "r²SCAN", "program": "dft", "known_error": "On alloys and other crystals with few anions or none in our tests, it missed measured formation enthalpies by 0.05 eV per atom and volumes by 1.5% on average. Its competing phases and elements may have used any of our builds. Put on one zero, their energies agreed within 0.13 meV per atom in nine of ten, but about one magnetic run in fifty ended in another state."}, "notes": ["A learned potential took the relaxation's first steps, and DFT finished it. No distortion of lower symmetry was looked for, except any that an order of spins or orbitals brings, so the crystal may be unstable against one.", "The values with spin–orbit coupling rest on a further run, with no atom moved. All the others leave it out.", "The hull is built from a list of measured and predicted phases of these elements, in the same method. Most of those were relaxed by a learned potential and then loosely by DFT, which in a few left the potential's cell as it was.", "In our tests the cohesive energies of 22 transition metals missed by 0.4 eV per atom on average, and a compound carries its elements' errors in proportion.", "The states at the Fermi level are averaged over about 0.1 eV.", "A label such as Ca1 counts that element's sites, in the structure's order.", "The formation energy is relative to fcc Ca, fcc Ir, α-Ga and diamond Ge.", "Our list of phases has no other structure of this formula, so none was compared."], "structure": {"cell": {"a": 10.598, "b": 4.117, "c": 6.935, "beta": 90.52}, "sites": [["Ca", "2a", 0, 0, 0], ["Ca", "2a", 0.135, 0, 0.5032], ["Ir", "2a", 0.2782, 0, 0.9972], ["Ir", "2a", 0.8568, 0, 0.5095], ["Ga", "2a", 0.4163, 0, 0.3025], ["Ge", "2a", 0.4173, 0, 0.6985], ["Ge", "2a", 0.7167, 0, 0.8051], ["Ge", "2a", 0.7232, 0, 0.2047]], "relaxed_in": "r²SCAN", "before_relaxation": {"source": "a calculated one from the Open Quantum Materials Database", "space_group": "Cm", "cell": {"a": 10.589, "b": 4.159, "c": 6.954, "beta": 90.67}, "sites": [["Ca", "2a", 0, 0, 0], ["Ca", "2a", 0.1374, 0, 0.5026], ["Ir", "2a", 0.2795, 0, 0.9934], ["Ir", "2a", 0.8585, 0, 0.5067], ["Ga", "2a", 0.4188, 0, 0.3004], ["Ge", "2a", 0.4228, 0, 0.6973], ["Ge", "2a", 0.7172, 0, 0.8018], ["Ge", "2a", 0.7202, 0, 0.2022]]}}, "values": {"formation_energy_eV_per_atom": -0.64, "energy_above_hull_meV_per_atom": 53, "cohesive_energy_eV_per_atom": 4.75, "band_gap_eV": 0.0, "states_at_fermi_level_per_eV_per_atom": 0.38, "unenhanced_sommerfeld_coefficient_mJ_per_K2_per_mol_of_atoms": 0.89, "density_g_per_cm3": 8.26, "volume_Å3_per_atom": 18.91, "magnetic_order": "none", "formation_energy_with_spin_orbit_eV_per_atom": -0.634, "band_gap_with_spin_orbit_eV": 0.0, "states_at_fermi_level_with_spin_orbit_per_eV_per_atom": 0.38, "dimensions_of_bonding": 3, "is_polar": true, "nearest_neighbours_Å": {"Ir–Ge": 2.52, "Ir–Ga": 2.56, "Ca–Ir": 2.95}, "neighbours": {"Ca1": "3 Ir (1 at 2.95 and 2 at 3.12 Å), 8 Ge at 3.06 to 3.43 Å, 2 Ga at 3.08 Å and 2 Ca at 3.74 and 3.76 Å [1 more Ir at 3.71 Å]", "Ca2": "3 Ir (1 at 2.95 and 2 at 3.13 Å), 7 Ge at 3.06 to 3.38 Å, 3 Ga (1 at 3.30 and 2 at 3.39 Å) and 2 Ca at 3.74 and 3.76 Å [2 more Ir at 3.73 to 3.84 Å]", "Ir1": "5 Ge (2 at 2.53, 1 at 2.55 and 2 at 2.58 Å), 1 Ga at 2.56 Å and 3 Ca (1 at 2.95 and 2 at 3.12 Å)", "Ir2": "4 Ge (2 at 2.52, 1 at 2.53 and 1 at 2.54 Å), 2 Ga at 2.59 Å and 3 Ca (1 at 2.95 and 2 at 3.13 Å)", "Ga": "3 Ir (1 at 2.56 and 2 at 2.59 Å), 4 Ge (1 at 2.75, 2 at 2.98 and 1 at 3.33 Å) and 5 Ca (2 at 3.08, 1 at 3.30 and 2 at 3.39 Å)", "Ge1": "3 Ir (2 at 2.52 and 1 at 2.55 Å), 1 Ga at 2.75 Å, 3 Ge (2 at 3.06 and 1 at 3.25 Å) and 5 Ca (2 at 3.06, 1 at 3.27 and 2 at 3.38 Å)", "Ge2": "3 Ir (2 at 2.53 and 1 at 2.54 Å), 3 Ge (1 at 2.77 and 2 at 3.06 Å) and 5 Ca (2 at 3.06, 1 at 3.28 and 2 at 3.38 Å) [1 more Ge at 3.25 Å]", "Ge3": "3 Ir (1 at 2.53 and 2 at 2.58 Å), 1 Ge at 2.77 Å, 3 Ga (2 at 2.98 and 1 at 3.33 Å) and 5 Ca (2 at 3.07, 1 at 3.27 and 2 at 3.43 Å)"}, "lowest_mixture_of_other_formulas": [{"formula": "CaIr2Ge2", "space_group": "I4/mmm", "share_of_atoms": 0.521, "formation_energy_eV_per_atom": -0.736, "structure_is_from": "the Materials Project"}, {"formula": "Ca2Ir3Ga9", "space_group": "Cmcm", "share_of_atoms": 0.194, "formation_energy_eV_per_atom": -0.627, "structure_is_by_analogy": true}, {"formula": "CaGe2", "space_group": "R-3m", "share_of_atoms": 0.146, "formation_energy_eV_per_atom": -0.56, "structure_is_from": "the Materials Project"}, {"formula": "CaGe", "space_group": "Cmcm", "share_of_atoms": 0.139, "formation_energy_eV_per_atom": -0.757, "structure_is_from": "the Materials Project"}], "energy_above_that_mixture_meV_per_atom": 53}, "notes_on_the_results": {"notes": ["No lower state came from starting with parallel or opposed spins."]}, "run_times": {"relaxation_and_ground_state": ["The learned potential PET-MAD, first guess at the structure, which DFT may not use (8 atoms): 26 s on 4 vCPUs (Intel Xeon).", "r²SCAN single point, 8 runs (8 atoms): from 13 s (225 k-points, light settings) to 27 s (225 k-points, spin-polarised, light settings) on 4 vCPUs (AMD EPYC), summing to 2.5 min.", "r²SCAN single point, 5 runs: from 14 s (8 atoms, 576 k-points) to 23 s (16 atoms, 120 k-points, spin-polarised, light settings) on 16 vCPUs (AMD EPYC), summing to 91 s.", "r²SCAN relaxation (8 atoms, 288 k-points, 7 steps): 21 s on 16 vCPUs (AMD EPYC).", "r²SCAN single point with band energies (8 atoms, 288 k-points, bands at 377 k-points): 16 s on 16 vCPUs (AMD EPYC).", "r²SCAN single point with density of states (8 atoms, 144 k-points, 1,152-point k-mesh for the density of states): 16 s on 16 vCPUs (AMD EPYC).", "r²SCAN+SOC single point with density of states (8 atoms, 144 k-points, 1,152-point k-mesh for the density of states): 41 s on 16 vCPUs (AMD EPYC).", "Together these used 61 vCPU-minutes."]}}